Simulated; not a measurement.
{"series": "Permittivity and gap: perovskite SrTiO₃ with 1 Ga for Ti and 1 M for Ti in 4 formula units, in the lowest arrangement found, stress-free", "what_changes": "M", "about": "These values are gathered from the members' own records, and the series may have further members that aren't given here. A pair of members is compared in the methods that have both. The methods disagree on it if two put it in opposite orders, each by more than any stated margin, and it's otherwise too close to tell if one is within that margin. Signs are counted likewise. A percentage is null where the mean size is within the margin. Agreement between methods doesn't show that they're right.", "quantities": [{"quantity": "1000 over the mean static permittivity", "methods_and_checks": ["DFT in VASP at 0 K, in small ordered cells, from structures that the learned potential PET-MAD proposed. Each functional has its own relaxations. A ferroelectric cell's permittivity is that of one frozen domain. So a dopant or strain that makes it more polar can lower it here, and yet raise it at room temperature, by bringing the Curie point nearer. No such permittivity has a check against measurements. Of the checks against measurements that bear on such cells, r²SCAN+rVV10 passed 2 and missed 3, as the members' records say. It missed the check of changes with doping and alloying. A doped cell is one arrangement in one shape of cell, either of which can decide the sign of a change. Undoped SrTiO₃ is slightly ferroelectric here in r²SCAN+rVV10 and PBEsol, but not in the LDA, so a change that undoes this can raise its permittivity. The real crystal isn't polar even when cold, because of its ions' quantum motion, which is left out here."]}, {"quantity": "the permittivity between fields of ±1 MV/cm along the most polarisable axis", "methods_and_checks": ["DFT in VASP at 0 K, in small ordered cells, from structures that the learned potential PET-MAD proposed. Each functional has its own relaxations. Of the checks against measurements that bear on such cells, r²SCAN+rVV10 passed none and missed 1, as the members' records say. A doped cell is one arrangement in one shape of cell, either of which can decide the sign of a change."]}, {"quantity": "the gap, in eV", "methods_and_checks": ["DFT in VASP at 0 K, in small ordered cells, from structures that the learned potential PET-MAD proposed. Each functional has its own relaxations, but for the hybrids and any G₀W₀, which are on the r²SCAN+rVV10 structures. Of the checks against measurements that bear on such cells, HSE06 passed 1 and missed none, as the members' records say. A doped cell is one arrangement in one shape of cell, either of which can decide the sign of a change."], "agreement": {"margin": 0.02, "all methods": {"on_each_pair's_order": {"agree": 1, "disagree": 0}}, "PBEsol against r²SCAN+rVV10": {"on_each_pair's_order": {"agree": 1, "disagree": 0}, "mean_difference": -0.345, "mean_absolute_difference_as_percent_of_the_mean_size": 16.1}, "HSE06 against r²SCAN+rVV10": {"on_each_pair's_order": {"agree": 1, "disagree": 0}, "mean_difference": 1.1, "mean_absolute_difference_as_percent_of_the_mean_size": 51.4}, "dielectric-dependent hybrid against r²SCAN+rVV10": {"on_each_pair's_order": {"agree": 1, "disagree": 0}, "mean_difference": 1.26, "mean_absolute_difference_as_percent_of_the_mean_size": 58.9}}}]}